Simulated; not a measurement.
{"fragment": "iPr-dad", "formula": "C8H16N2", "abbreviations": {"iPr-dad": "1,4-diisopropyl-1,4-diazabutadiene, C8H16N2"}, "face": "CoSi(100)", "about": "Part of a network of reactions for the thermal atomic layer deposition of CoSi on itself. The slab was cut from the crystal at rev-vdW-DF2's lattice (a = 4.419 Å), and is 7.5 Å thick, with its lowest 50% of atoms held and Co and Si outermost. In rev-vdW-DF2 it had the lowest surface energy, by only 1 to 3%, of 29 endings of 6 low-index faces that aren't polar, each in its smallest cell, at chemical potentials midway between those of the film's equilibria with its two neighbouring solids. In rev-vdW-DF2's tests of this slab with Cl, CO and an adatom, a finer k-mesh than the energies' moved an energy of adsorption by up to 0.008 eV (0.5%), a wider cell (where the site was the same) by 0.005 eV (0.3%), and more held layers by 0.01 eV (0.7%), where the percentages are of those energies' mean size. The clean slab has no moment in rev-vdW-DF2, but r²SCAN+rVV10 has a magnetic state that is 20 meV an atom lower, which isn't used.", "method": "Plane-wave PAW DFT. rev-vdW-DF2 made the structures and vibrations, from starts that learned potentials proposed, and r²SCAN+rVV10, optB88-vdW and RPBE are single points on those structures. optB88-vdW is close kin to rev-vdW-DF2, so their agreement shows little, and RPBE has no dispersion, so it binds large fragments too weakly. A star marks what is adsorbed. Each fragment is alone in its cell on a clean face, where a film that grows is crowded and rough. Energies are electronic, with no zero-point energy unless they say so. The slab is Co64Si64, with its lowest 64 atoms held, in a cell of 1.56 nm² by 25 Å, with a dipole correction. Its k-mesh is 2×2 shifted for structures and 2×2 shifted for energies, which are extrapolated from a Gaussian smearing of 0.2 eV. Each energy had a search for lower electronic states. rev-vdW-DF2's also tested for a magnet, and the other methods have spin only where it found one. Free molecules and solids were relaxed in rev-vdW-DF2 too, in cells and meshes of their own, and each method has one cutoff for them and the slab. Atoms count as bonded within 1.22 times the sum of their covalent radii plus 0.1 Å, and hollows of different stacking aren't told apart. Wavenumbers are with the slab held still, so by the reduced mass the stretch of a bond to one of its atoms is too low, by up to about half where that atom is much the lighter.", "search": "The learned potential PET-MAD relaxed 112 starts, which were made by docking it at random sites. It then tried 96 changes to the lowest. Another learned potential relaxed 144 more starts. DFT relaxed 4 of the proposed structures.", "known_errors": ["Against 9 binding energies of H, O and small molecules on Ru, Rh and Ir, derived from measurements, the mean absolute error was 0.33 eV (29% of the mean size) in rev-vdW-DF2, 0.49 (43%) in r²SCAN+rVV10, 0.33 (29%) in optB88-vdW and 0.29 (25%) in RPBE. In rev-vdW-DF2, all of them were too strong. RPBE's error is mostly that of NH₃ and two alkanes, which it binds too weakly or not at all. In rev-vdW-DF2, 7 differences between them of over 0.2 eV (0.61 on average) were 25% off, and 100% had the right sign. So rev-vdW-DF2 missed our pass mark (0.2 eV and 25%, with differences under 50% off and 85% right in sign). Trends between faces are barely tested. No measured case had a halogen, a precursor or a large ligand, or was on Mo or a compound.", "A random 75 early fragments were searched again, about three times as hard and from another seed. In rev-vdW-DF2 that found a state over 0.1 eV lower (3% of a mean formation energy) in 6 of them, by at most 0.8 eV. The larger ones among them had had about 50 to 65 starts on PET-MAD, where later ones have 112."], "adsorption_energy_eV": {"reaction": "iPr-dad(g) → iPr-dad*", "rev-vdW-DF2": -2.8, "r²SCAN+rVV10": -3.16, "optB88-vdW": -2.74, "RPBE": -0.53, "range": "2.63 eV, 114% of their mean size (0.42 eV without RPBE)", "signs": "agree"}, "formation_energy_eV": {"reaction": "8 CH4(g) + 2 NH3(g) → iPr-dad* + 11 H2(g)", "rev-vdW-DF2": 5.5, "r²SCAN+rVV10": 6.24, "optB88-vdW": 5.44, "RPBE": 9.07, "range": "3.63 eV, 55% of their mean size (0.80 eV without RPBE)", "signs": "agree"}, "desorption": {"about": "Whole, by detailed balance with an ideal gas, assuming that every collision sticks with no barrier, on 15 sites a nm². It may react sooner. The adsorbate's atoms vibrate harmonically on a rigid slab, with imaginary modes and those under 50 cm⁻¹ raised to that, which understates the entropy of what is loosely bound.", "°C": [200, 300, 400], "rev-vdW-DF2_zero_point_change_on_adsorbing_eV": 0.02, "free_energy_of_adsorption_at_10_Pa_eV": {"rev-vdW-DF2": [-1.23, -0.91, -0.58], "r²SCAN+rVV10": [-1.6, -1.27, -0.95], "optB88-vdW": [-1.18, -0.85, -0.53]}, "log10_rate_constant_per_s": {"rev-vdW-DF2": [-9.3, -4.2, -0.6], "r²SCAN+rVV10": [-13.2, -7.4, -3.4], "optB88-vdW": [-8.7, -3.7, -0.2], "range": [4.5, 3.7, 3.2]}, "unbound_at_this_structure_or_too_weakly_bound_for_a_rate_in": ["RPBE"]}, "in_rev-vdW-DF2": {"bonded": "N to 1 Si; C to 1 Co and 1 Si; C to 1 Co; N to 1 Co and 1 Si", "bonds_to_the_slab_Å": {"N11–Si(s)": [1.8], "C12–Co(s)": [2.08], "C12–Si(s)": [2.42], "C14–Co(s)": [2.0], "N16–Si(s)": [1.88], "N16–Co(s)": [2.02]}, "own_bonds_Å": {"C1–C5": 1.53, "C5–C7": 1.52, "C5–N11": 1.49, "N11–C12": 1.47, "C12–C14": 1.48, "C14–N16": 1.4, "N16–C17": 1.49, "C17–C19": 1.52, "C17–C23": 1.53}, "bader_charge_e": -1.46, "bader_charges_e": {"C1": 0.01, "C5": 0.33, "C7": 0.01, "N11": -1.34, "C12": 0.14, "C14": 0.27, "N16": -1.33, "C17": 0.32, "C19": 0.02, "C23": 0.02}, "work_function_eV": {"clean": 4.79, "with_it": 3.91}, "d_band_centre_of_the_bonded_atoms_when_clean_eV": -1.2, "moment_of_the_cell_μB": 0.19, "largest_move_of_a_slab_atom_Å": 0.2, "wavenumbers_cm-1": "51 59 67 77 94 108 170 187 214 225 229 243 259 261 341 348 389 399 441 454 476 554 555 583 636 752 809 839 877 900 905 921 927 939 972 1010 1062 1097 1106 1115 1119 1151 1156 1174 1269 1296 1301 1313 1320 1345 1346 1352 1363 1365 1418 1426 1426 1432 1437 1443 1447 1450 2858 2868 2892 2897 2925 2933 2937 2978 2994 2998 3000 3009 3012 3012 3015 3023", "poses_and_their_eV_above_it_on_the_structures_mesh": [["N to 1 Si; C to 1 Co and 1 Si; C to 1 Co; N to 1 Co and 1 Si", 0.0], ["N to 1 Co and 1 Si (×2); C to 1 Co; C to 1 Co and 1 Si", 0.0], ["N to 1 Co; N to 1 Co and 1 Si", 0.21], ["N to 1 Co; C to 1 Co; N to 1 Co and 1 Si", 0.36]], "structure_Å": "C1 0.00 0.00 3.42; H2 0.25 0.28 4.46; H3 -0.37 -1.04 3.44; H4 0.92 0.03 2.82; C5 -1.03 0.98 2.85; H6 -1.95 0.93 3.46; C7 -0.49 2.41 2.89; H8 -0.35 2.73 3.94; H9 0.47 2.49 2.37; H10 -1.20 3.11 2.42; N11 -1.43 0.62 1.46; C12 -2.18 -0.62 1.30; H13 -1.65 -1.45 1.81; C14 -3.62 -0.63 1.69; H15 -3.96 0.01 2.52; N16 -4.28 -1.84 1.50; C17 -5.23 -2.39 2.50; H18 -5.97 -2.97 1.91; C19 -5.98 -1.33 3.30; H20 -5.33 -0.82 4.02; H21 -6.79 -1.81 3.86; H22 -6.43 -0.57 2.64; C23 -4.47 -3.36 3.40; H24 -5.15 -3.83 4.12; H25 -3.68 -2.83 3.96; H26 -3.99 -4.15 2.81; Si(s) -0.38 0.37 0.03; Co(s) -2.14 -1.17 -0.71; Co(s) -4.68 -0.55 0.00; Si(s) -3.63 -2.84 0.04"}, "notes_on_the_results": {"doubts": ["It has a moment, but r²SCAN+rVV10 would make the whole slab a magnet. So that method ran without spin, and its energy includes rev-vdW-DF2's change with spin, of -0.00 eV."]}, "run_times": ["a search for a fragment's poses with the learned potential PET-MAD (154 atoms): 1,408 s on 16 vCPUs (AMD EPYC).", "relaxations with a learned potential, and not DFT (154 atoms): 33 s on one shared H100.", "rev-vdW-DF2 relaxation of a slab, 5 runs (128 to 154 atoms): 64 to 520 s each on 16 vCPUs (AMD EPYC, Intel Xeon).", "rev-vdW-DF2 single point on a slab, with a search for lower electronic states, 5 runs (128 to 154 atoms): 55 to 5,786 s each on 16 vCPUs (AMD EPYC, Intel Xeon).", "r²SCAN+rVV10 single point on a slab, with a search for lower electronic states, 2 runs (128 to 154 atoms): 196 to 332 s each on 16 vCPUs (AMD EPYC, Intel Xeon).", "optB88-vdW single point on a slab, with a search for lower electronic states, 2 runs (128 to 154 atoms): 63 to 784 s each on 16 vCPUs (AMD EPYC).", "RPBE single point on a slab, with a search for lower electronic states, 2 runs (128 to 154 atoms): 44 to 988 s each on 16 vCPUs (AMD EPYC, Intel Xeon).", "rev-vdW-DF2 force constants of an adsorbate by finite differences in the DFT code, 5 runs (154 atoms): 891 to 2,507 s each on 16 vCPUs (AMD EPYC, Intel Xeon)."]}